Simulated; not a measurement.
{"material": "PbSnO₃/BiScO₃ on BiScO₃(001)", "family": "junctions of perovskite oxides", "design": {"substrate": "BiScO3", "face": "001", "first": "PbSnO3", "second": "BiScO3"}, "junction": "PbSnO₃/BiScO₃ on BiScO₃(001)", "structure": "perovskite", "substrate": "BiScO₃", "face": "(001)", "method": {"program": "dft", "version": "0.2.0 for most permittivities and relaxations of superlattices", "settings": "PAW at 520 eV. Each layer is relaxed in r²SCAN as a strained bulk crystal. Its band edges are those of a dielectric-dependent hybrid, which is PBE0 with its share of exact exchange set once to the inverse of the layer's electronic permittivity in r²SCAN. r²SCAN adds the shifts from a finer k-mesh and from spin–orbit coupling. The potentials at the atoms of an r²SCAN superlattice line up the two layers, whose middles are held while the interfaces relax, and the barriers are the mean of its two interfaces'."}, "check_against_measurements": {"summary": "The barrier for holes was compared with five measured junctions (Schafranek et al., 2011; Treske et al., 2015; Baniecki et al., 2017; Kim et al., 2019; Hoffmann et al., 2026), which are too few for a verdict. Two of the five are photoemission values that their authors think 0.3 and 0.4 eV too small, and two more junctions were left out since laboratories disagree. Its mean error was 0.58 eV in a value, more than the measured values' mean size of 0.34 eV, and 0.43 eV in a change between two junctions, which beats predicting no change (0.73 eV) only through one of the five. Two barriers calculated as 1.1 eV were measured as 0.16 and 0.30 eV, and one calculated as −0.54 eV as 0.15 eV. HSE06, which hadn't been chosen beforehand, did better on the same five, with 0.37 eV in a value and 0.16 eV in a change. The barrier for electrons did worse than predicting no change, with a mean error of 1.2 eV on six junctions, whose values were derived from valence offsets and gaps, or from tunnelling fits that their authors call underestimates (Kim et al., 2017 and 2019; Cho et al., 2021). Alloys and the gaps are unchecked.", "properties": {"barrier for holes": {"bar": "missed, with too few cases, an error in a change of 0.43 eV, against a bar of 0.35 and 0.73 for predicting no change, and an error in a value of 0.58 eV, against a bar of 0.17", "least_change_taken_as_resolved": "0.75 eV"}}, "failed": {"barrier for electrons": "an error in a change of 0.83 eV, against a bar of 0.13 and 0.27 for predicting no change"}}, "warnings": "An alloy is one small ordered cell, the interfaces are undoped, and the atoms don't vibrate. Whether a layer could be grown, or would relax its strain, separate or take another structure, is untested. Each bulk layer keeps a centre of inversion, so a ferroelectric is calculated unpolarised. The superlattice's free planes can polarise. In five junctions with a titanate, barring their moves in the plane changed the r²SCAN line-up by up to 0.05 eV. Relaxed in the DFT code's r²SCAN, eleven alloys' lattice constants lay from 0.1% below to 0.8% above the interpolated ones, so an alloy's strains can be out by that much. Two B cations in equal amounts are in rock-salt order, whose gap may be far from a random alloy's. The layers share an AO plane at one interface and a BO₂ plane at the other, and the barriers are the mean of the two. Those planes leave no charge even where the cations' valences differ, so any electron gas is left out.", "definitions": "The barrier for electrons is the second layer's conduction edge less the first's, and that for holes is the first's valence edge less the second's. Of the four methods, the last is the result, and the only one that the check against measurements speaks of. The substrate only sets the lattice in the plane. Strain is positive under tension, against a lattice that in an alloy is interpolated linearly between calculated ones.", "barriers_from_the_first_layer_into_the_second_eV": {"r²SCAN": {"electrons": 1.083, "holes": -0.068}, "HSE06": {"electrons": 1.135, "holes": -0.172}, "dielectric-dependent hybrid": {"electrons": 1.109, "holes": -0.187}, "that hybrid with spin–orbit coupling": {"electrons": 0.616, "holes": -0.171}}, "calculated_alignment": "staggered (type II)", "layers": [{"material": "PbSnO₃", "is_an_ordered_model_of_an_alloy": false, "strains_along_the_cell_vectors_in_the_plane_percent": [-1.08, -1.08], "principal_strains_in_the_plane_percent": [-1.08, -1.08], "strain_along_the_growth_percent": 1.14, "mean_bonds_A": {"Sn–O": 2.062}, "mean_B_O_B_angles_degrees": {"in the plane": 158.5, "across the plane": 161.8}, "electronic_permittivity_r2scan": 5.58, "share_of_exact_exchange": 0.179, "orbitals_of_the_edges_r2scan": {"valence": {"O 2p": 0.784, "Pb 6s": 0.203, "Pb 6p": 0.005}, "conduction": {"O 2s": 0.126, "O 2p": 0.257, "Sn 5s": 0.564, "Pb 6s": 0.046, "Pb 6p": 0.008}}, "gap_eV": {"r²SCAN": 2.232, "HSE06": 2.917, "dielectric-dependent hybrid": 3.061, "that hybrid with spin–orbit coupling": 3.043}, "structure_before_relaxing_A": {"symbols": ["O", "O", "O", "O", "O", "O", "O", "O", "O", "O", "O", "O", "Sn", "Sn", "Sn", "Sn", "Pb", "Pb", "Pb", "Pb"], "cell": [[5.697, 0.0, 0.0], [0.0, 5.697, 0.0], [0.0, 0.0, 8.197063]], "positions": [[1.281825, 1.566675, -0.204938], [4.130325, 1.281825, 0.204938], [1.566675, 4.415175, -0.204938], [4.415175, 4.130325, 0.204938], [0.284834, 0.0, 2.049266], [2.563666, 2.8485, 2.049266], [1.281825, 1.566675, 4.30347], [4.130325, 1.281825, 3.893594], [1.566675, 4.415175, 4.30347], [4.415175, 4.130325, 3.893594], [-0.284834, 0.0, 6.147797], [3.133334, 2.8485, 6.147797], [0.0, 0.0, 0.0], [2.8485, 2.8485, 0.0], [0.0, 0.0, 4.098532], [2.8485, 2.8485, 4.098532], [2.8485, 0.0, 2.049266], [0.0, 2.8485, 2.049266], [2.8485, 0.0, 6.147797], [0.0, 2.8485, 6.147797]]}, "structure_after_relaxing_A": {"symbols": ["O", "O", "O", "O", "O", "O", "O", "O", "O", "O", "O", "O", "Sn", "Sn", "Sn", "Sn", "Pb", "Pb", "Pb", "Pb"], "cell": [[5.697, 0.0, 0.0], [0.0, 5.697, 0.0], [0.0, 0.0, 8.23706]], "positions": [[1.205294, 1.639791, 8.010823], [4.053794, 1.208709, 0.226236], [1.643206, 4.488291, 8.010823], [4.491706, 4.057209, 0.226236], [0.327818, 0.040564, 2.059265], [2.520682, 2.889064, 2.059265], [1.205294, 1.639791, 4.344766], [4.053794, 1.208709, 3.892294], [1.643206, 4.488291, 4.344766], [4.491706, 4.057209, 3.892294], [5.369182, -0.040564, 6.177795], [3.176318, 2.807936, 6.177795], [0.0, 0.0, -0.0], [2.8485, 2.8485, -0.0], [0.0, 0.0, 4.11853], [2.8485, 2.8485, 4.11853], [2.846491, -0.099058, 2.059265], [0.002009, 2.749442, 2.059265], [2.850509, 0.099058, 6.177795], [-0.002009, 2.947558, 6.177795]]}}, {"material": "BiScO₃", "is_an_ordered_model_of_an_alloy": false, "strains_along_the_cell_vectors_in_the_plane_percent": [0.0, 0.0], "principal_strains_in_the_plane_percent": [0.0, 0.0], "strain_along_the_growth_percent": -0.16, "mean_bonds_A": {"Sc–O": 2.121}, "mean_B_O_B_angles_degrees": {"in the plane": 143.6, "across the plane": 142.8}, "electronic_permittivity_r2scan": 6.05, "share_of_exact_exchange": 0.165, "orbitals_of_the_edges_r2scan": {"valence": {"O 2p": 0.789, "Sc 4s": 0.006, "Sc 3d": 0.02, "Bi 6s": 0.156, "Bi 6p": 0.023}, "conduction": {"O 2s": 0.134, "O 2p": 0.118, "Sc 3s": 0.005, "Sc 4s": 0.014, "Sc 3d": 0.204, "Bi 6p": 0.523}}, "gap_eV": {"r²SCAN": 3.247, "HSE06": 3.88, "dielectric-dependent hybrid": 3.983, "that hybrid with spin–orbit coupling": 3.488}, "structure_before_relaxing_A": {"symbols": ["O", "O", "O", "O", "O", "O", "O", "O", "O", "O", "O", "O", "Sc", "Sc", "Sc", "Sc", "Bi", "Bi", "Bi", "Bi"], "cell": [[5.697, 0.0, 0.0], [0.0, 5.697, 0.0], [0.0, 0.0, 8.057]], "positions": [[1.281825, 1.566675, -0.201419], [4.130325, 1.281825, 0.201419], [1.566675, 4.415175, -0.201419], [4.415175, 4.130325, 0.201419], [0.284858, 0.0, 2.01425], [2.563642, 2.8485, 2.01425], [1.281825, 1.566675, 4.229919], [4.130325, 1.281825, 3.827081], [1.566675, 4.415175, 4.229919], [4.415175, 4.130325, 3.827081], [-0.284858, 0.0, 6.04275], [3.133358, 2.8485, 6.04275], [0.0, 0.0, 0.0], [2.8485, 2.8485, 0.0], [0.0, 0.0, 4.0285], [2.8485, 2.8485, 4.0285], [2.8485, 0.0, 2.01425], [0.0, 2.8485, 2.01425], [2.8485, 0.0, 6.04275], [0.0, 2.8485, 6.04275]]}, "structure_after_relaxing_A": {"symbols": ["O", "O", "O", "O", "O", "O", "O", "O", "O", "O", "O", "O", "Sc", "Sc", "Sc", "Sc", "Bi", "Bi", "Bi", "Bi"], "cell": [[5.697, 0.0, 0.0], [0.0, 5.697, 0.0], [0.0, 0.0, 8.04404]], "positions": [[1.068985, 1.7568, 7.595729], [3.917485, 1.0917, 0.448311], [1.779515, 4.6053, 7.595729], [4.628015, 3.9402, 0.448311], [0.65418, 0.176827, 2.01101], [2.19432, 3.025327, 2.01101], [1.068985, 1.7568, 4.470331], [3.917485, 1.0917, 3.573709], [1.779515, 4.6053, 4.470331], [4.628015, 3.9402, 3.573709], [5.04282, -0.176827, 6.03303], [3.50268, 2.671673, 6.03303], [0.0, -0.0, -0.0], [2.8485, 2.8485, -0.0], [0.0, -0.0, 4.02202], [2.8485, 2.8485, 4.02202], [2.891847, -0.20082, 2.01101], [-0.043347, 2.64768, 2.01101], [2.805153, 0.20082, 6.03303], [0.043347, 3.04932, 6.03303]]}}], "superlattice": {"thicknesses_A": {"BiScO₃": 22.1, "PbSnO₃": 26.8}, "atoms_held": [1, 3, 6, 8, 11, 14, 17, 20, 23, 26, 29, 31, 34, 36, 39, 42, 45, 48, 51, 53, 56, 59, 63, 66, 70, 73, 76, 79, 82, 85, 89, 92, 95, 98, 102, 105, 108, 111, 115, 118], "structure_before_relaxing_A": {"symbols": ["O", "O", "O", "O", "O", "O", "O", "O", "O", "O", "O", "O", "O", "O", "O", "O", "O", "O", "O", "O", "O", "O", "O", "O", "O", "O", "O", "O", "O", "O", "O", "O", "O", "Sc", "Sc", "Sc", "Sc", "Sc", "Sc", "Sc", "Sc", "Sc", "Sc", "Sc", "Bi", "Bi", "Bi", "Bi", "Bi", "Bi", "Bi", "Bi", "Bi", "Bi", "Bi", "O", "O", "O", "O", "O", "O", "O", "O", "O", "O", "O", "O", "O", "O", "O", "O", "O", "O", "O", "O", "O", "O", "O", "O", "O", "O", "O", "O", "O", "O", "O", "O", "O", "O", "O", "O", "O", "O", "O", "Sn", "Sn", "Sn", "Sn", "Sn", "Sn", "Sn", "Sn", "Sn", "Sn", "Sn", "Sn", "Sn", "Pb", "Pb", "Pb", "Pb", "Pb", "Pb", "Pb", "Pb", "Pb", "Pb", "Pb", "Pb", "Pb"], "cell": [[5.697, 0.0, 0.0], [0.0, 5.697, 0.0], [0.0, 0.0, 48.891555]], "positions": [[1.068985, 1.7568, 48.443244], [1.068985, 1.7568, 7.595729], [1.068985, 1.7568, 15.639769], [3.917485, 1.0917, 8.492351], [3.917485, 1.0917, 16.536391], [1.779515, 4.6053, 48.443244], [1.779515, 4.6053, 7.595729], [1.779515, 4.6053, 15.639769], [4.628015, 3.9402, 8.492351], [4.628015, 3.9402, 16.536391], [0.65418, 0.176827, 2.01101], [0.65418, 0.176827, 10.05505], [0.65418, 0.176827, 18.09909], [2.19432, 3.025327, 2.01101], [2.19432, 3.025327, 10.05505], [2.19432, 3.025327, 18.09909], [1.068985, 1.7568, 4.470331], [1.068985, 1.7568, 12.514371], [1.068985, 1.7568, 20.558411], [3.917485, 1.0917, 3.573709], [3.917485, 1.0917, 11.617749], [3.917485, 1.0917, 19.661789], [1.779515, 4.6053, 4.470331], [1.779515, 4.6053, 12.514371], [1.779515, 4.6053, 20.558411], [4.628015, 3.9402, 3.573709], [4.628015, 3.9402, 11.617749], [4.628015, 3.9402, 19.661789], [5.04282, 5.520173, 6.03303], [5.04282, 5.520173, 14.07707], [3.50268, 2.671673, 6.03303], [3.50268, 2.671673, 14.07707], [3.50268, 2.671673, 22.12111], [0.0, 0.0, 0.0], [0.0, 0.0, 8.04404], [0.0, 0.0, 16.08808], [2.8485, 2.8485, 8.04404], [2.8485, 2.8485, 16.08808], [0.0, 0.0, 4.02202], [0.0, 0.0, 12.06606], [0.0, 0.0, 20.1101], [2.8485, 2.8485, 4.02202], [2.8485, 2.8485, 12.06606], [2.8485, 2.8485, 20.1101], [2.891847, 5.49618, 2.01101], [2.891847, 5.49618, 10.05505], [2.891847, 5.49618, 18.09909], [5.653653, 2.64768, 2.01101], [5.653653, 2.64768, 10.05505], [5.653653, 2.64768, 18.09909], [2.805153, 0.20082, 6.03303], [2.805153, 0.20082, 14.07707], [0.043347, 3.04932, 6.03303], [0.043347, 3.04932, 14.07707], [0.043347, 3.04932, 22.12111], [1.205294, 1.639791, 23.954138], [1.205294, 1.639791, 32.191198], [1.205294, 1.639791, 40.428258], [4.053794, 1.208709, 24.406611], [4.053794, 1.208709, 32.643671], [4.053794, 1.208709, 40.880731], [4.053794, 1.208709, 0.226236], [1.643206, 4.488291, 23.954138], [1.643206, 4.488291, 32.191198], [1.643206, 4.488291, 40.428258], [4.491706, 4.057209, 24.406611], [4.491706, 4.057209, 32.643671], [4.491706, 4.057209, 40.880731], [4.491706, 4.057209, 0.226236], [0.327818, 0.040564, 26.23964], [0.327818, 0.040564, 34.4767], [0.327818, 0.040564, 42.71376], [2.520682, 2.889064, 26.23964], [2.520682, 2.889064, 34.4767], [2.520682, 2.889064, 42.71376], [1.205294, 1.639791, 28.525141], [1.205294, 1.639791, 36.762201], [1.205294, 1.639791, 44.999261], [4.053794, 1.208709, 28.072669], [4.053794, 1.208709, 36.309729], [4.053794, 1.208709, 44.546789], [1.643206, 4.488291, 28.525141], [1.643206, 4.488291, 36.762201], [1.643206, 4.488291, 44.999261], [4.491706, 4.057209, 28.072669], [4.491706, 4.057209, 36.309729], [4.491706, 4.057209, 44.546789], [5.369182, 5.656436, 22.12111], [5.369182, 5.656436, 30.35817], [5.369182, 5.656436, 38.59523], [5.369182, 5.656436, 46.83229], [3.176318, 2.807936, 30.35817], [3.176318, 2.807936, 38.59523], [3.176318, 2.807936, 46.83229], [0.0, 0.0, 24.180375], [0.0, 0.0, 32.417435], [0.0, 0.0, 40.654495], [2.8485, 2.8485, 24.180375], [2.8485, 2.8485, 32.417435], [2.8485, 2.8485, 40.654495], [2.8485, 2.8485, 0.0], [0.0, 0.0, 28.298905], [0.0, 0.0, 36.535965], [0.0, 0.0, 44.773025], [2.8485, 2.8485, 28.298905], [2.8485, 2.8485, 36.535965], [2.8485, 2.8485, 44.773025], [2.846491, 5.597942, 26.23964], [2.846491, 5.597942, 34.4767], [2.846491, 5.597942, 42.71376], [0.002009, 2.749442, 26.23964], [0.002009, 2.749442, 34.4767], [0.002009, 2.749442, 42.71376], [2.850509, 0.099058, 22.12111], [2.850509, 0.099058, 30.35817], [2.850509, 0.099058, 38.59523], [2.850509, 0.099058, 46.83229], [5.694991, 2.947558, 30.35817], [5.694991, 2.947558, 38.59523], [5.694991, 2.947558, 46.83229]]}, "structure_after_relaxing_A": {"symbols": ["O", "O", "O", "O", "O", "O", "O", "O", "O", "O", "O", "O", "O", "O", "O", "O", "O", "O", "O", "O", "O", "O", "O", "O", "O", "O", "O", "O", "O", "O", "O", "O", "O", "Sc", "Sc", "Sc", "Sc", "Sc", "Sc", "Sc", "Sc", "Sc", "Sc", "Sc", "Bi", "Bi", "Bi", "Bi", "Bi", "Bi", "Bi", "Bi", "Bi", "Bi", "Bi", "O", "O", "O", "O", "O", "O", "O", "O", "O", "O", "O", "O", "O", "O", "O", "O", "O", "O", "O", "O", "O", "O", "O", "O", "O", "O", "O", "O", "O", "O", "O", "O", "O", "O", "O", "O", "O", "O", "O", "Sn", "Sn", "Sn", "Sn", "Sn", "Sn", "Sn", "Sn", "Sn", "Sn", "Sn", "Sn", "Sn", "Pb", "Pb", "Pb", "Pb", "Pb", "Pb", "Pb", "Pb", "Pb", "Pb", "Pb", "Pb", "Pb"], "cell": [[5.697, 0.0, 0.0], [0.0, 5.697, 0.0], [0.0, 0.0, 48.891555]], "positions": [[1.104429, 1.768385, 48.681608], [1.068985, 1.7568, 7.595729], [1.048139, 1.769079, 15.647116], [3.917485, 1.0917, 8.492351], [3.891068, 1.083269, 16.523675], [1.774725, 4.598435, 48.678163], [1.779515, 4.6053, 7.595729], [1.766955, 4.61329, 15.647274], [4.628015, 3.9402, 8.492351], [4.590708, 3.972647, 16.574414], [0.600823, 0.211811, 2.031995], [0.65418, 0.176827, 10.05505], [0.636267, 0.236481, 18.080768], [2.251322, 3.017288, 2.024833], [2.19432, 3.025327, 10.05505], [2.216378, 2.98437, 18.088385], [1.063365, 1.769535, 4.44467], [1.068985, 1.7568, 12.514371], [1.007947, 1.793373, 20.423578], [3.95106, 1.116097, 3.557325], [3.917485, 1.0917, 11.617749], [3.925916, 1.087193, 19.628461], [1.793822, 4.618681, 4.445783], [1.779515, 4.6053, 12.514371], [1.659739, 4.518164, 20.461931], [4.617406, 3.94475, 3.602546], [4.628015, 3.9402, 11.617749], [4.661466, 3.875223, 19.902708], [5.037596, 5.52883, 6.043042], [5.04282, 5.520173, 14.07707], [3.506016, 2.666685, 6.041749], [3.50268, 2.671673, 14.07707], [3.369476, 2.827017, 22.167309], [0.033948, -0.035534, -0.036499], [0.0, 0.0, 8.04404], [-0.018932, -0.00691, 16.07482], [2.8485, 2.8485, 8.04404], [2.858882, 2.862076, 16.090308], [-0.021603, -0.01751, 4.031316], [0.0, 0.0, 12.06606], [0.017682, 0.026499, 20.107895], [2.882518, 2.852313, 4.037501], [2.8485, 2.8485, 12.06606], [2.793222, 2.823245, 20.117531], [2.853437, 5.485786, 1.997759], [2.891847, 5.49618, 10.05505], [2.884267, 5.520259, 18.068978], [5.665405, 2.556959, 2.003534], [5.653653, 2.64768, 10.05505], [5.707547, 2.601006, 18.162231], [2.800736, 0.197344, 6.035393], [2.805153, 0.20082, 14.07707], [0.046224, 3.040532, 6.017409], [0.043347, 3.04932, 14.07707], [-0.058113, 3.185068, 21.962839], [1.232891, 1.626759, 23.842244], [1.205294, 1.639791, 32.191198], [1.206664, 1.638768, 40.426491], [4.09079, 1.232555, 24.516096], [4.053794, 1.208709, 32.643671], [4.062364, 1.218388, 40.885428], [3.97912, 1.200426, 0.448377], [1.632145, 4.456327, 23.879589], [1.643206, 4.488291, 32.191198], [1.64039, 4.487982, 40.419454], [4.491493, 4.075917, 24.490005], [4.491706, 4.057209, 32.643671], [4.48523, 4.064789, 40.88281], [4.500807, 4.00908, 0.424553], [0.371165, 0.003175, 26.247815], [0.327818, 0.040564, 34.4767], [0.335378, 0.037827, 42.714184], [2.508456, 2.873821, 26.242305], [2.520682, 2.889064, 34.4767], [2.510726, 2.899071, 42.706713], [1.236728, 1.612189, 28.567365], [1.205294, 1.639791, 36.762201], [1.231824, 1.629226, 45.005581], [4.07795, 1.220109, 28.062614], [4.053794, 1.208709, 36.309729], [4.08954, 1.254323, 44.490644], [1.631973, 4.465091, 28.557284], [1.643206, 4.488291, 36.762201], [1.641741, 4.482558, 45.016834], [4.479163, 4.074036, 28.053452], [4.491706, 4.057209, 36.309729], [4.457265, 4.092517, 44.511144], [5.317817, 5.508177, 22.176708], [5.369389, 5.652213, 30.35991], [5.369182, 5.656436, 38.59523], [5.383714, 5.78376, 46.808917], [3.185629, 2.81266, 30.359794], [3.176318, 2.807936, 38.59523], [3.189832, 2.848777, 46.842679], [0.005686, 0.022711, 24.206971], [0.0, 0.0, 32.417435], [0.002608, 0.000597, 40.654233], [2.866717, 2.838069, 24.190348], [2.8485, 2.8485, 32.417435], [2.84485, 2.850555, 40.652728], [2.819489, 2.848896, 0.000312], [0.015957, 0.001816, 28.303171], [0.0, 0.0, 36.535965], [-0.007394, -0.006757, 44.770817], [2.847185, 2.844078, 28.300399], [2.8485, 2.8485, 36.535965], [2.857114, 2.848197, 44.761412], [2.892121, 5.603964, 26.26853], [2.846491, 5.597942, 34.4767], [2.856469, 5.599376, 42.702794], [-0.027407, 2.793441, 26.240263], [0.002009, 2.749442, 34.4767], [-0.013575, 2.747531, 42.699377], [2.772521, 0.093271, 22.148109], [2.848024, 0.093285, 30.361763], [2.850509, 0.099058, 38.59523], [2.832396, 0.018822, 46.793803], [5.703274, 2.945501, 30.363262], [5.694991, 2.947558, 38.59523], [5.720131, 2.801632, 46.799614]]}}, "run_times": ["r²SCAN relaxation of a strained layer in the DFT code, 4 runs (20 atoms): 30 to 59 s each on 16 vCPUs (AMD EPYC, Intel Xeon).", "r²SCAN bands and permittivity of a strained layer in the DFT code, 2 runs (20 atoms): 56 to 60 s each on 16 vCPUs (AMD EPYC).", "r²SCAN, HSE06, dielectric-dependent hybrid and spin–orbit levels of a strained layer in the DFT code, 2 runs (20 atoms): 130 to 326 s each on 16 vCPUs (AMD EPYC, Intel Xeon).", "r²SCAN relaxation of the superlattice (120 atoms): 339 s on 16 vCPUs (AMD EPYC)."]}